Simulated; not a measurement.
{"formula": "La3PuS4", "space_group": "C2/m", "property": "electric field gradients and quadrupole couplings", "method": {"name": "r²SCAN", "program": "dft", "known_error": "In our tests on 74 crystals, none a known magnet or with a U, 83 quadrupole couplings lay typically 10% from the measured ones, but small ones can be far off, and in four salts with nearly degenerate d orbitals Fe's Mössbauer splittings were mostly 1.6 to 3 times too large."}, "notes": ["The gradients are for atoms at rest. Vzz is the tensor's principal value of largest size. A coupling is the size of eQVzz/h, for the isotope's tabulated quadrupole moment Q (Stone, IAEA, INDC(NDS)-0833, 2021). A site's number counts its element's sites in the structure's order.", "Spin–orbit coupling is left out, which can move the gradients at and beside Pu. In our tests it moved some heavy elements' by next to nothing, and Bi's in Bi₂Se₃ by over half.", "The gradients are those of the magnetic state, whose order, uneven filling of the orbitals or slight distortion can give a site a gradient or an asymmetry that the structure's symmetry forbids. Where it makes a site's atoms differ, the largest is given. An NQR line leaves out the hyperfine field of that order, which would split it.", "The remaining notes are on the crystal's structure and ground state.", "A partly filled 5f shell has several states in r²SCAN, and a calculation can end in one that is up to 0.1 eV per atom above the lowest, with another gap and another ranking of the magnetic orders. In our tests, r²SCAN's volumes for metals with moments on plutonium ran from 6% too small to 10% too large.", "The ground state's moments on plutonium are the spins alone, without the orbital moments that spin–orbit coupling brings. The real moments on plutonium, and their order, may be quite different, and in many such metals they vanish.", "DFT can miss strong correlation in the 5f bands of plutonium, so the real states at the Fermi level may be quite different.", "r²SCAN can give a metal moments that are too large, or that the real one lacks, and can choose the wrong order."], "caution": "Some of these results are doubtful; see the notes after them.", "values": {"sites": {"La1": {"Vzz_1e21_V_per_m2": -1.43, "asymmetry": 0.28, "Vzz_axis": "at 39° to its shortest bond (to S)", "isotope": "139La", "quadrupole_coupling_size_MHz": 7.14, "highest_NQR_line_MHz": 1.52}, "La2": {"Vzz_1e21_V_per_m2": -0.82, "asymmetry": 0.18, "Vzz_axis": "at 53° to its shortest bond (to S)", "isotope": "139La", "quadrupole_coupling_size_MHz": 4.1, "highest_NQR_line_MHz": 0.876}, "Pu": {"Vzz_1e21_V_per_m2": null}, "S1": {"Vzz_1e21_V_per_m2": -0.47, "asymmetry": 0.97, "isotope": "33S", "quadrupole_coupling_size_MHz": 0.787, "highest_NQR_line_MHz": 0.451}, "S2": {"Vzz_1e21_V_per_m2": 0.43, "asymmetry": 0.81, "isotope": "33S", "quadrupole_coupling_size_MHz": 0.716, "highest_NQR_line_MHz": 0.395}}}, "structure": {"cell": {"a": 13.695, "b": 4.119, "c": 7.154, "beta": 100.06}, "sites": [["La", "2a", 0, 0, 0], ["La", "4i", 0.2517, 0, 0.75], ["Pu", "2d", 0, 0.5, 0.5], ["S", "4i", 0.1204, 0, 0.3807], ["S", "4i", 0.3761, 0, 0.1321]], "relaxed_in": "r²SCAN", "starting_structure": "a guess, made by putting other elements into another crystal's structure, and relaxing or resizing it with learned potentials"}, "ground_state": {"method": "r²SCAN", "program": "dft", "energy_above_hull_meV_per_atom": 6, "magnetic_order": "antiferromagnetic"}, "notes_on_the_results": {"notes": ["In 10²¹ V/m², Vzz comes out as +8.97 (asymmetry 0.73) at Pu. That isn't given as a value, since the f shell may be partly filled, and this calculation can't be relied on for which of its orbitals are filled.", "At S1 and S2, a coarser mesh of k-points may change the gradient by up to a quarter, or by 0.04 × 10²¹ V/m² where it is small.", "Where the asymmetry is near 1, Vzz's sign and axis say little."]}, "run_times": {"this_property": ["r²SCAN single point with electric field gradients, 2 runs (16 atoms, spin-polarised): 49 s (240 k-points) and 2.3 min (540 k-points) on 16 vCPUs (Intel Xeon)."]}}